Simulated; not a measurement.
{"formula": "LaGa2Br5", "space_group": "C2/c", "property": "relaxed structure and formation energy", "method": {"name": "r²SCAN+rVV10", "program": "dft"}, "notes": ["The hull is built from a list of measured and predicted phases of these elements, in the same method. Most of those were relaxed by a learned potential and then loosely by DFT, which in a few left the potential's cell as it was.", "A label such as Br1 counts that element's sites, in the structure's order.", "Our list of phases has no other structure of this formula, so none was compared.", "The gap of a halide in r²SCAN+rVV10 is typically 25 to 35% too narrow, by our tests."], "caution": "Some of these results are doubtful; see the notes after them.", "structure": {"cell": {"a": 13.57, "b": 7.636, "c": 11.377, "beta": 113.23}, "sites": [["La", "4a", 0, 0, 0], ["Ga", "8f", 0.1038, 0.4908, 0.2149], ["Br", "4e", 0, 0.8857, 0.25], ["Br", "8f", 0.1132, 0.3253, 0.5003], ["Br", "8f", 0.1975, 0.1955, 0.1385]], "relaxed_in": "r²SCAN+rVV10", "before_relaxation": {"source": "a calculated one from the Alexandria database", "space_group": "C2/c", "cell": {"a": 15.677, "b": 7.899, "c": 11.047, "beta": 114.18}, "sites": [["La", "4a", 0, 0, 0], ["Ga", "8f", 0.1189, 0.4753, 0.2153], ["Br", "4e", 0, 0.8445, 0.25], ["Br", "8f", 0.0799, 0.3199, 0.4576], ["Br", "8f", 0.1824, 0.1578, 0.149]]}}, "values": {"formation_energy_eV_per_atom": -1.325, "energy_above_hull_meV_per_atom": 139, "cohesive_energy_eV_per_atom": 3.54, "band_gap_eV": 2.58, "gap_is_direct": true, "least_direct_gap_eV": 2.58, "density_g_per_cm3": 4.16, "volume_Å3_per_atom": 33.85, "magnetic_order": "none", "dimensions_of_bonding": 3, "is_polar": false, "nearest_neighbours_Å": {"Ga–Br": 2.86, "La–Br": 2.92}, "neighbours": {"La": "6 Br (2 at 2.92, 2 at 2.93 and 2 at 2.98 Å) [LaBr₆ octahedron, angles 86 to 94°]", "Ga": "6 Br at 2.86 to 3.44 Å and 1 Ga at 3.22 Å [GaBr₆ octahedron, uneven bonds, angles 78 to 105°]", "Br1": "2 La at 2.98 Å (146° apart) and 2 Ga at 3.42 Å", "Br2": "2 Ga at 2.86 and 3.25 Å and 1 La at 2.92 Å", "Br3": "2 Ga at 2.89 and 2.99 Å and 1 La at 2.93 Å"}, "lowest_mixture_of_other_formulas": [{"formula": "LaBr3", "space_group": "P6_3/m", "share_of_atoms": 0.5, "formation_energy_eV_per_atom": -2.301, "structure_is_from": "the Materials Project"}, {"formula": "GaBr2", "space_group": "C2/m", "share_of_atoms": 0.375, "formation_energy_eV_per_atom": -0.838, "structure_is_from": "Alexandria"}, {"formula": "Ga", "share_of_atoms": 0.125}], "energy_above_that_mixture_meV_per_atom": 139}, "notes_on_the_results": {"notes": ["DFT reaches this structure both by itself and after a learned potential has taken the relaxation's first steps. No distortion of lower symmetry was looked for, except any that an order of spins or orbitals brings, so the crystal may be unstable against one.", "The crystal's relaxation moved far from the starting structure.", "Through its 6 Br, La shares edges with 4 Ga, and corners with 2 La (La–Br–La 146°) and 6 Ga. Through its 6 Br, Ga shares a face with 1 Ga, edges with 2 La and 1 Ga, and corners with 3 La and 4 Ga (Ga–Br–Ga 129 to 130°).", "The formation energy is relative to double hcp La, α-Ga and solid Br₂.", "No moments survive from a start with parallel spins.", "The band gap is direct, at Γ. The valence bands are as high at a point near k = (0.14, 0, 0.14), to within 0.01 eV. Here k is in the reciprocal axes of the conventional cell."], "on_the_method": {"known_error": "On compounds with a large volume per atom in our tests, it missed measured formation enthalpies by 0.06 eV per atom and volumes by 1.7% on average. Its competing phases and elements may have used any of our builds. Put on one zero, their energies agreed within 0.13 meV per atom in nine of ten, but about one magnetic run in fifty ended in another state."}}, "run_times": {"relaxation_and_ground_state": ["The learned potential PET-MAD, first guess at the structure, which DFT may not use (16 atoms): 12 s on 4 vCPUs (Intel Xeon).", "r²SCAN+rVV10 single point, 2 runs (16 atoms, 18 k-points, spin-polarised): 7 to 8 s each on 16 vCPUs (Intel Xeon).", "r²SCAN+rVV10 relaxation, 5 runs (16 atoms): from 9 s (12 k-points, 7 steps) to 20 s (18 k-points, 10 steps) on 16 vCPUs (Intel Xeon), summing to 65 s.", "r²SCAN+rVV10 single point with band energies (16 atoms, 18 k-points, bands at 60 k-points): 7 s on 16 vCPUs (AMD EPYC).", "r²SCAN+rVV10 single point with band energies (16 atoms, 18 k-points, bands at 6 k-points): 16 s on 4 vCPUs (Intel Xeon).", "Together these used 25 vCPU-minutes."]}}